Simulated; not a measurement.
{"formula": "NaBe4SbO7", "space_group": "P6_3mc", "property": "relaxed structure and formation energy", "method": {"name": "r²SCAN", "program": "dft", "known_error": "On oxides and halides in our tests, it missed measured formation enthalpies by 0.07 eV per atom and volumes by 1% on average. Its competing phases and elements may have used any of our builds. Put on one zero, their energies agreed within 0.13 meV per atom in nine of ten, but about one magnetic run in fifty ended in another state."}, "notes": ["A learned potential took the relaxation's first steps, and DFT finished it. No distortion of lower symmetry was looked for, except any that an order of spins or orbitals brings, so the crystal may be unstable against one.", "The values with spin–orbit coupling rest on a further run, with no atom moved. All the others leave it out.", "The hull is built from a list of measured and predicted phases of these elements, in the same method. Most of those were relaxed by a learned potential and then loosely by DFT, which in a few left the potential's cell as it was.", "A label such as Be1 counts that element's sites, in the structure's order.", "The formation energy is relative to bcc Na, hcp Be, rhombohedral Sb and O₂ molecules.", "Our list of phases has no other structure of this formula, so none was compared.", "The gap in r²SCAN is typically 20 to 30% too narrow, by our tests."], "structure": {"cell": {"a": 5.434, "c": 8.86}, "sites": [["Na", "2b", "1/3", "2/3", 0], ["Be", "2a", 0, 0, 0.0646], ["Be", "6c", 0.1657, 0.8343, 0.3125], ["Sb", "2b", "1/3", "2/3", 0.6254], ["O", "2a", 0, 0, 0.2504], ["O", "6c", 0.1614, 0.8386, 0.4972], ["O", "6c", 0.4954, 0.5046, 0.2544]], "relaxed_in": "r²SCAN", "before_relaxation": {"source": "a measured one from the Crystallography Open Database", "space_group": "P6_3mc", "cell": {"a": 5.47, "c": 8.92}, "sites": [["Na", "2b", "1/3", "2/3", 0], ["Be", "2a", 0, 0, 0.0625], ["Be", "6c", 0.1667, 0.8333, 0.3125], ["Sb", "2b", "1/3", "2/3", 0.625], ["O", "2a", 0, 0, 0.25], ["O", "6c", 0.1667, 0.8333, 0.5], ["O", "6c", 0.5, 0.5, 0.25]]}}, "values": {"formation_energy_eV_per_atom": -2.546, "energy_above_hull_meV_per_atom": 0, "cohesive_energy_eV_per_atom": 5.52, "band_gap_eV": 4.57, "gap_is_direct": true, "least_direct_gap_eV": 4.57, "density_g_per_cm3": 4.29, "volume_Å3_per_atom": 8.71, "magnetic_order": "none", "formation_energy_with_spin_orbit_eV_per_atom": -2.543, "band_gap_with_spin_orbit_eV": 4.58, "least_direct_gap_with_spin_orbit_eV": 4.58, "dimensions_of_bonding": 3, "is_polar": true, "nearest_neighbours_Å": {"Be–O": 1.63, "Sb–O": 1.98, "Na–O": 2.71}, "neighbours": {"Na": "12 O (3 at 2.71 and 9 at 2.72 Å) [NaO₁₂ anticuboctahedron]", "Be1 and Be2": "4 O at 1.63 to 1.65 Å [BeO₄ tetrahedron]", "Sb": "6 O at 1.98 Å [SbO₆ octahedron]", "O1": "4 Be at 1.65 Å", "O2 and O3": "2 Be at 1.63 to 1.64 Å (113° apart), 1 Sb at 1.98 Å and 2 Na at 2.71 to 2.72 Å"}, "shortest_distances_of_other_pairs_Å": {"Be–Be": 2.69, "Be–Sb": 3.18, "Na–Be": 3.18, "Na–Sb": 3.32}, "lowest_mixture_of_other_formulas": [{"formula": "BeO", "space_group": "P6_3mc", "share_of_atoms": 0.615, "formation_energy_eV_per_atom": -2.978, "structure_is_from": "the Materials Project"}, {"formula": "NaSbO3", "space_group": "R-3", "share_of_atoms": 0.385, "formation_energy_eV_per_atom": -1.789, "structure_is_from": "the Materials Project"}], "energy_above_that_mixture_meV_per_atom": -25}, "measured": ["Measured at an unlisted temperature: a = 5.470 Å and c = 8.920 Å (Pauling et al., American Mineralogist 20, 492, 1935; COD 9000010). Cells that old were often given in kX units, and so may be 0.2% too short. The relaxed volume is 2.0% smaller. In the measured cell, the relaxed fractional coordinates put every atom within 0.06 Å of its measured place.", "The measured refractive index is 1.77, for visible light polarised along c (quoted by Fleischer et al., U.S. Geological Survey Bulletin 1627, 1984).", "The measured refractive index is 1.772, for visible light polarised in the basal plane (quoted by Fleischer et al., U.S. Geological Survey Bulletin 1627, 1984).", "Measured: density 4.316 g/cm³ (swedenborgite, calculated from X-ray cell).", "Measured: density 4.285 g/cm³ (swedenborgite).", "Measured: volume 8.89 Å³/atom (diffraction)."], "notes_on_the_results": {"notes": ["Through its 12 O, Na shares faces with 4 Sb, edges with 12 Be, and corners with 12 Na. Through its 4 O, each Be shares edges with 3 Na, and corners with 6 Be (Be–O–Be 109 to 113°) and 3 Sb. Through its 6 O, Sb shares faces with 4 Na, and corners with 12 Be.", "The relaxed crystal is itself among the listed phases, one from the Materials Project, and the Materials Project or the COD lists a sample in its space group.", "No moments survive from a start with parallel spins.", "The band gap is direct, at Γ."]}, "run_times": {"relaxation_and_ground_state": ["r²SCAN single point, 3 runs (26 atoms): from 10 s (48 k-points) to 21 s (245 k-points) on 4 vCPUs (AMD EPYC), summing to 45 s.", "r²SCAN relaxation (26 atoms, 75 k-points, 5 steps): 10 s on 16 vCPUs (AMD EPYC).", "r²SCAN single point with band energies (26 atoms, 75 k-points, bands at 48 k-points): 9 s on 16 vCPUs (AMD EPYC).", "r²SCAN single point with band energies (26 atoms, 75 k-points, bands at 3 k-points): 11 s on 4 vCPUs (AMD EPYC).", "r²SCAN+SOC single point with band energies (26 atoms, 48 k-points, bands at 9 k-points): 13 s on 16 vCPUs (AMD EPYC).", "Together these used 12 vCPU-minutes."]}}